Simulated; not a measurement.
{"formula": "BaCaNi", "space_group": "P2_1/m", "property": "plasma frequency and Fermi velocity", "method": {"name": "r²SCAN+rVV10", "program": "The DFT code and BoltzTraP2 26.3.1", "known_error": "In our tests on 28 metals, its plasma frequencies missed the measured ones by 13% in the median and were mostly too high, most of all in the magnets Fe and FeSn, at 1.7 and 2.6 times the measured."}, "notes": ["BoltzTraP2 interpolated the bands from 5931 irreducible k-points. The sums over the Fermi surface are at 300 K, without spin–orbit coupling. The plasma frequency is Drude's, unscreened. All electrons are taken to have one mean free path λ, which isn't calculated. Correlations that make electrons heavier are left out."], "values": {"plasma_frequency_eV": 1.88, "rms_fermi_velocity_1e5_m_per_s": 2.89, "resistivity_times_mean_free_path_1e-16_ohm_m2": 44.4, "lowest_plasma_frequency_eV": 1.76, "highest_plasma_frequency_eV": 2.02, "resistivity_times_mean_free_path_along_best_axis_1e-16_ohm_m2": 38.5, "resistivity_times_mean_free_path_along_worst_axis_1e-16_ohm_m2": 48.2}, "structure": {"cell": {"a": 6.074, "b": 4.157, "c": 8.333, "beta": 100.35}, "sites": [["Ba", "2e", 0.2071, 0.25, 0.3182], ["Ca", "2e", 0.3216, 0.25, 0.8622], ["Ni", "2e", 0.8993, 0.25, 0.9744]], "relaxed_in": "r²SCAN+rVV10", "starting_structure": "a calculated one from the Alexandria database"}, "ground_state": {"method": "r²SCAN+rVV10", "program": "dft", "energy_above_hull_meV_per_atom": 67, "magnetic_order": "none"}, "notes_on_the_results": {"notes": ["The plasma frequency is 2.02 eV at 15° from a, 1.86 at 15° from the normal to the ab plane and 1.76 along b, with a root mean square of 1.88. On their own k-mesh, these sums have 0.56 states per eV and atom at the Fermi level.", "The resistivity times λ is 38.5 × 10⁻¹⁶ Ω m² at 3° from a, 47.9 along b and 48.2 at 3° from the normal to the ab plane, with a harmonic mean of 44.4."]}, "run_times": {"this_property": ["r²SCAN+rVV10 single point with band energies, 11 runs (6 atoms, 240 k-points): from 11 s (bands at 102 k-points) to 41 s (bands at 1,977 k-points) on 16 vCPUs (AMD EPYC), summing to 4.3 min.", "BoltzTraP2, band interpolation and Boltzmann transport, 4 runs (6 atoms, 6 bands): from 2 s (102 irreducible k-points) to 15 s (2,093 irreducible k-points) on 4 vCPUs (Intel Xeon), summing to 24 s.", "BoltzTraP2, band interpolation and Boltzmann transport (6 atoms, 6 bands, 5,931 irreducible k-points): 80 s on 32 vCPUs (Intel Xeon).", "Together these used 1.9 vCPU-hours."]}}